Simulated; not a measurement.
{"formula": "TlCaGaO4", "space_group": "Cmcm", "property": "orbital make-up of the electronic states", "method": {"name": "r²SCAN, with Löwdin's projections of the states", "program": "our DFT code", "known_error": "In our tests on 61 crystals, our DFT code and VASP agreed within 0.05 eV on a centre and 1 point on a share nine times in ten, but another choice of orbitals often changes a share by 10 to 60% of itself, and typically moves a centre by 0.1 eV, or by 0.3 for an early metal's d and 0.7 for a metal's p."}, "notes": ["Our DFT code projects the states on free atoms' orbitals, made orthogonal by Löwdin's method, and our own script averages over energy, so counts and shares are approximate.", "A shell's centre is the mean energy of the middle 80% of its filled states, over all its element's atoms, and its marks are the means around their 10% and 90% points. Its count includes its share of the bonds, so a formally empty shell has one too.", "What a shell has below the lowest energy that is counted, as in the 2s bands of N, O and F, is left out, so its count can be short.", "Energies are from the valence-band top, and states are counted down to −12 eV, or −17 for Tl 6s and Ga 4s. A shell may have gaps between its marks, so its centre is a mean and needn't be a level. Weight in a distant band can pull a mark far out, and the centre too.", "The shares of the highest filled and the lowest empty state are means over any states that are degenerate with them. Those within 0.3 eV can differ, since a flatter band nearby can outweigh that state.", "The rest of the states lies in shells that aren't named, such as most elements' outer s, or in no orbital, as between the atoms. Most metals' empty p shells aren't projected on, so their neighbours' counts and shares take in part of that weight.", "The empty d shell of Ca is projected on for the shares, and not for the counts.", "The d shell of Ca is wide enough to take in part of the neighbours' states, so its weight in the filled states can be too high.", "These states are calculated without spin–orbit coupling, which would split Tl 6p.", "The remaining notes are on the crystal's structure and ground state.", "The gap in r²SCAN is typically 20 to 30% too narrow, by our tests."], "values": {"filled_shells": {"Tl 6s": {"electrons_per_atom": 0.8, "centre_eV": -5.0, "lower_mark_eV": -5.9, "upper_mark_eV": -3.7}, "Tl 6p": {"electrons_per_atom": 0.7, "centre_eV": -2.41, "lower_mark_eV": -4.2, "upper_mark_eV": -1.2}, "Ga 4s": {"electrons_per_atom": 0.5, "centre_eV": -4.75, "lower_mark_eV": -6.5, "upper_mark_eV": -4.1}, "Ga 4p": {"electrons_per_atom": 0.8, "centre_eV": -2.89, "lower_mark_eV": -5.9, "upper_mark_eV": -1.7}, "O 2p": {"electrons_per_atom": 5.0, "centre_eV": -1.71, "lower_mark_eV": -4.3, "upper_mark_eV": -0.5}}, "shares_within_0.3_eV_of_the_valence_band_top_percent": {"O 2p": 97, "Ca 3d": 1, "the rest": 2}, "shares_within_0.3_eV_of_the_conduction_band_bottom_percent": {"O 2p": 32, "Tl 6s": 27, "Ga 4s": 5, "Ga 4p": 2, "Tl 6p": 2, "Ca 3d": 1, "the rest": 31}, "shares_of_the_highest_filled_state_percent": {"O 2p": 98, "the rest": 2}, "shares_of_the_lowest_empty_state_percent": {"Tl 6s": 27, "O 2p": 27, "Ga 4s": 6, "Ga 4p": 2, "Ca 3d": 1, "Tl 6p": 1, "the rest": 36}}, "structure": {"cell": {"a": 6.083, "b": 9.683, "c": 6.717}, "sites": [["Tl", "4c", 0, 0.3331, 0.25], ["Ca", "4a", 0, 0, 0], ["Ga", "4c", 0, 0.6423, 0.25], ["O", "8f", 0, 0.2403, 0.5343], ["O", "8g", 0.2314, 0.5164, 0.25]], "relaxed_in": "r²SCAN", "starting_structure": "a calculated one from the Alexandria database"}, "ground_state": {"method": "r²SCAN", "program": "our DFT code", "energy_above_hull_meV_per_atom": 42, "magnetic_order": "none"}, "run_times": {"this_property": ["Our DFT code, r²SCAN single point with density of states, 2 runs (14 atoms, 100 k-points, 1,089-point k-mesh for the density of states): 16 to 44 s each on 16 vCPUs (Intel Xeon).", "Of these, the runs added for the analysis of the shells (methods run: r²SCAN) used 12 vCPU-minutes.", "Of these, the runs added for the analysis of the band edges (methods run: r²SCAN) used 4.3 vCPU-minutes.", "A calculation may also rest on runs that weren't added for it."]}}